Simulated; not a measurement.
{"film": "amorphous In₂O₃", "guest": "Hf", "method": "Plane-wave PAW DFT in our DFT code, at Γ, in fixed periodic cells with one added atom of the guest. Many starts were proposed by a learned potential, and r²SCAN found every structure here, with a cutoff of 330 eV, coarse grids and a held total spin. Energies are single points at those structures, with a free spin and the program's search for lower electronic states, in r²SCAN, r²SCAN+rVV10 and PBEsol at 570 eV, and in HSE06 and DD-PBE0 at 510 eV. (The cutoffs are smooth, and the program's warnings quote their upper ends, 10% higher.) Another method may prefer another site, spin or path than r²SCAN's. DD-PBE0 is PBE0 with 1/ε∞ of exact exchange, here 0.23. A full shell with a wide gap was tested for a magnetic state only in r²SCAN. There is no spin–orbit coupling, and no thermal or zero-point term. A cell's highest filled and lowest empty Kohn–Sham levels are given where they lie at the guest, shifted for its images, which can put them outside the gap.", "cells": "The film is modelled by 6 periodic cells, with no surface, which were chosen from 8 for a low energy and a wide gap. First the learned potential PET-MAD-S 1.6 quenched them from the melt at a median rate of about 60 K/ps, with springs to keep hot anions from pairing. r²SCAN, in an earlier build of our DFT code, then aged each by keeping whichever of over 100 local disturbances lowered it, and r²SCAN+rVV10 relaxed it to zero stress. This record uses 2 of them.", "check_against_measurements": "We found no measured energy of solution or charge level to check these against. Ten ions' bonds in silica, two silicate glasses and As₂Se₃ were a mean of 3.7% from those in X-ray absorption, and mostly too long, which missed our mark of 3%. The measured ions have compensating charges nearby, which these lack, and six are in a glass of another composition.", "known_errors": "Cells scatter by a median 0.14 eV, and in 10 trials another seed's first search moved the stablest energy by a mean of 0.15 eV (each about 6% of a typical one), and at worst by 0.65 eV. In cells four times as large, 9 energies at charge +1 moved by a mean of 0.02 eV (about 1%), 16 at +2 by 0.10 eV (2%), and 10 at higher charges by 0.25 eV (5%), and at worst by 0.53 eV. About a tenth of charged sites have a potential that is centred away from the guest, and can be further off. VASP's r²SCAN, at the same structures, differed from 21 energies of solution by a mean of 0.04 eV (1.5%). A search twice as hard found a site over 0.1 eV lower for 16 of 81 charges, and ended that much higher for 3. Real films have rarer and deeper sites, and other defects, than a few small cells do, and their density may differ.", "film_alone": {"atoms_in_a_cell": {"In": 42, "O": 63}, "density_g_per_cm3": 7.13, "r²SCAN_permittivity_at_Γ_as_a_median_of_three_cells": {"static": 15.25, "optical": 4.4}, "gap_at_Γ_eV": {"r²SCAN": 1.14, "r²SCAN+rVV10": 1.1, "PBEsol": 0.56, "HSE06": 2.1, "DD-PBE0": 2.64}}, "definitions": "An energy of solution is that of moving one atom from its own crystal (hcp Hf, relaxed in each semilocal method on a dense mesh), or from the vacuum, to the lowest site found in a cell. Any electrons go to or from the middle of that method's gap. A real contact sets another Fermi level, and each eV higher adds the charge × 1 eV, so a negative energy needn't mean that the metal dissolves. A charge is the whole cell's, and needn't be the guest's oxidation state. Its images are corrected by Kumagai and Oba's scheme. Charges from 0 to +4 were tried. A learned potential relaxed over 100 starts in a cell, in its voids and its bonds, and at each charge r²SCAN relaxed the lowest few and some others. In cell 1 r²SCAN also started from low sites found there for Pt, Sn and Ge. In cell 2 r²SCAN also started from low sites found there for Ti, Ru and Sn. The guest replaces no atom, so a slow reaction with the film could end lower. A charge has values only if r²SCAN leaves no loose electron, hole or spin in the film in at least half of the cells, though the film's own bonds may take up or give a pair of electrons. A level under 0 or over the gap lies in a band. Two of the film's atoms count as bonded up to 0.33 Å over their covalent radii's sum, unless both are Si, Ge, B or P and they share two or more N, O or C neighbours. A bond is listed as broken or made only if their distance also changes by over 0.5 Å, and a metal's contacts with metals, Si or Ge aren't listed.", "stablest_charge_at_mid-gap": {"r²SCAN": "+4", "r²SCAN+rVV10": "+4", "PBEsol": "+4", "HSE06": "+4", "DD-PBE0": "+4"}, "its_mean_energy_of_solution_eV": {"from_its_crystal": {"r²SCAN+rVV10": -10.43, "PBEsol": -10.17}, "from_the_free_atom": {"r²SCAN": -16.52, "r²SCAN+rVV10": -17.12, "PBEsol": -17.23, "HSE06": -17.23, "DD-PBE0": -17.24}}, "references'_moments_μB": {"the_free_atom": 2.0}, "methods_agree_on": {"the_sign_from_its_crystal": true, "the_sign_from_the_free_atom": true}, "by_charge": {"+4": {"mean_from_its_crystal_eV": {"r²SCAN+rVV10": -10.43, "PBEsol": -10.17}, "mean_from_the_free_atom_eV": {"r²SCAN": -16.52, "r²SCAN+rVV10": -17.12, "PBEsol": -17.23, "HSE06": -17.23, "DD-PBE0": -17.24}, "r²SCAN_lowest_sites": {"cell 1": {"charge_correction_in_that_eV": 1.57, "film's_bonds_changed": {"broken": {"In–O": 15}, "made": {"In–O": 9}}, "neighbours_Å": "O 2.02, O 2.09, O 2.10, O 2.21, O 2.28, O 2.28, O 2.34", "guest's_Bader_charge_e": 2.73, "cell's_moment_μB": 0, "atoms_within_3.6_Å_of_the_guest_xyz": "O 1.13 1.67 0.15; O 0.78 -1.13 -1.58; O -0.69 -0.84 1.80; O -1.47 1.49 0.72; O -0.76 1.22 -1.77; O 1.72 -1.11 1.01; O -1.77 -1.36 -0.71; In -2.27 0.47 2.31; In -2.36 -0.01 -2.33; In 1.55 0.09 -3.04; In -0.04 3.15 1.33; In -0.57 -2.72 -2.07; In 0.96 -1.42 3.04"}, "cell 2": {"from_its_crystal_eV": -11.54, "charge_correction_in_that_eV": 0.83, "film's_bonds_changed": {"broken": {"In–O": 23}, "made": {"In–O": 23}}, "neighbours_Å": "O 1.94, O 1.96, O 2.01, O 2.02, O 2.13", "guest's_Bader_charge_e": 2.65, "cell's_moment_μB": 0, "atoms_within_3.6_Å_of_the_guest_xyz": "O 0.10 -0.83 1.75; O 1.65 0.24 -1.04; O -0.18 -1.79 -0.89; O -1.92 0.40 -0.50; O 0.13 2.13 -0.09; In -2.38 -1.63 -1.08; In 1.11 2.17 -1.99; O 0.16 2.00 2.69; O 2.72 0.94 1.78; In 1.31 0.11 3.16; O -0.61 1.60 -3.07; In 1.65 2.86 1.20"}}}}, "charges_with_no_value": {"0": "In r²SCAN an electron lies in the film, away from the guest, in most or all of the cells.", "+1": "In r²SCAN an electron lies in the film, away from the guest, in most or all of the cells.", "+2": "In r²SCAN an electron lies in the film, away from the guest, in most or all of the cells.", "+3": "In r²SCAN an electron lies in the film, away from the guest, in most or all of the cells."}, "notes_on_the_results": {"doubts": ["The search found the cell lower at mid-gap at charge +3, which has no value."]}, "run_times": ["the guest's starting places, by geometry alone, 2 runs: 5 to 6 s each on 4 vCPUs (AMD EPYC 9755).", "relaxations with a learned potential, and not DFT, 20 runs (106 atoms): 4 to 20 s each on one shared H100.", "relaxations at each charge, in r²SCAN at the searches' cutoff, in our DFT code, 2 runs (106 atoms): 55 to 58 s each on one H100.", "relaxations at each charge, in r²SCAN at the searches' cutoff, in our DFT code, 4 runs (106 atoms): 1 to 325 s each on 4 vCPUs (AMD EPYC 9755).", "single points in r²SCAN, then r²SCAN+rVV10, then PBEsol, with the search for lower states, in our DFT code, 4 runs (105 to 106 atoms): 98 to 186 s each on 8 vCPUs (AMD EPYC, AMD EPYC 9755).", "single points in HSE06, then DD-PBE0, with the search for lower states, in our DFT code, 2 runs (105 atoms): 24 to 28 s each on one H200.", "relaxations of the film with the guest taken out, in r²SCAN at the searches' cutoff, in our DFT code, 3 runs (105 atoms): 135 to 512 s each on 4 vCPUs (AMD EPYC 9755).", "single points in r²SCAN, with the search for lower states, in our DFT code, 3 runs (105 atoms): 55 to 122 s each on 8 vCPUs (AMD EPYC 9755).", "single points in HSE06, then DD-PBE0, with the search for lower states, in our DFT code, 2 runs (106 atoms): 31 to 41 s each on one H100.", "the free atom in r²SCAN, in our DFT code (1 atoms): 132 s on 8 vCPUs (AMD EPYC).", "the free atom in r²SCAN+rVV10, in our DFT code (1 atoms): 177 s on 8 vCPUs (AMD EPYC).", "the free atom in PBEsol, in our DFT code (1 atoms): 54 s on 8 vCPUs (AMD EPYC).", "the free atom in HSE06, in our DFT code (1 atoms): 108 s on 8 vCPUs (AMD EPYC).", "the free atom in DD-PBE0, in our DFT code (1 atoms): 129 s on 8 vCPUs (AMD EPYC 9755).", "the guest's own crystal, relaxed in r²SCAN, in our DFT code (2 atoms): 23 s on 8 vCPUs (AMD EPYC).", "the guest's own crystal, relaxed in r²SCAN+rVV10, in our DFT code (2 atoms): 26 s on 8 vCPUs (AMD EPYC).", "the guest's own crystal, relaxed in PBEsol, in our DFT code (2 atoms): 13 s on 8 vCPUs (AMD EPYC)."]}